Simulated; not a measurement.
{"step": "Ru(Me-amd)* + O* → Ru(CH3NC(CH3)NCH2)* + OH*", "abbreviations": {"Me-amd": "N,N'-dimethylacetamidinate, C4H9N2"}, "face": "Ru(10-11)", "about": "Part of a network of reactions for the thermal atomic layer deposition of Ru on itself. The slab was cut from the crystal at rev-vdW-DF2's lattice (a = 2.711, c = 4.276 Å), and is 6.5 Å thick, with its lowest 50% of atoms held. In rev-vdW-DF2 its surface energy is 10% above that of the lowest face that was tried, (0001). In rev-vdW-DF2's tests of this slab with Cl, CO and an adatom, a finer k-mesh than the energies' moved an energy of adsorption by up to 0.02 eV (1.0%), a wider cell (where the site was the same) by 0.008 eV (0.4%), and more held layers by 0.09 eV (4.8%), where the percentages are of those energies' mean size.", "method": "Plane-wave PAW DFT in our DFT code. rev-vdW-DF2 made the structures and vibrations, from starts that learned potentials proposed, and r²SCAN+rVV10, optB88-vdW and RPBE are single points on those structures. optB88-vdW is close kin to rev-vdW-DF2, so their agreement shows little, and RPBE has no dispersion, so it binds large fragments too weakly. A star marks what is adsorbed. Each fragment is alone in its cell on a clean face, where a film that grows is crowded and rough. Energies are electronic, with no zero-point energy unless they say so. The slab is Ru56, with its lowest 28 atoms held, in a cell of 0.93 nm² by 25 Å, with a dipole correction. Its k-mesh is 2×2 shifted for structures and 3×3 for energies, which are extrapolated from a Gaussian smearing of 0.2 eV. Each energy had a search for lower electronic states. rev-vdW-DF2's also tested for a magnet, and the other methods have spin only where it found one. Wavenumbers are with the slab held still, so by the reduced mass the stretch of a bond to one of its atoms is too low, by up to about half where that atom is much the lighter. Reactants and products are each at their lowest found, and apart, from runs that aren't among those timed here. Atoms count as bonded within 1.22 times the sum of their covalent radii plus 0.1 Å, and hollows of different stacking aren't told apart.", "search": "The learned potential PET-MAD began 18 scans and 40 guesses with the bonds half made, and refined the lowest, which it also tried at 24 other places. Another learned potential climbed from 32 copies of the lowest tops. DFT tried 4 of the lowest paths, and a lower one may exist. Moves between sites and conformers are taken to be faster than the step. One calculator jumped between all these structures, which is the likely cause of any warning on its trajectory's energy.", "known_errors": ["Against 15 barriers of small molecules on Ru, Rh, Ir and NiAl, derived from measurements (three are those of functionals that match molecular beams, one of them RPBE), the mean absolute error was 0.41 eV (46% of the mean size) in rev-vdW-DF2, 0.50 (55%) in r²SCAN+rVV10, 0.35 (39%) in optB88-vdW and 0.16 (18%) in RPBE. On average rev-vdW-DF2 put the 7 from the gas 0.56 eV (77%) too low, the 5 splittings on the surface 0.29 eV (31%) too low and the 3 recombinations 0.28 eV (22%) too high. In rev-vdW-DF2, 29 differences between them of over 0.2 eV (0.87 on average) were 58% off, and 86% had the right sign. So rev-vdW-DF2 missed our pass mark (0.2 eV and 25%, with differences under 50% off and 85% right in sign). RPBE met it. Trends between faces are barely tested. No measured case had a halogen, a precursor or a large ligand, or was on Mo or a silicide.", "In all 26 whole reactions that were checked against tabulated enthalpies (of metal halides, carbonyls and RuO₄), all four methods put the way from the gaseous precursor to the film too far uphill, by a mean 1.6 to 1.9 eV a molecule (47% to 57% of the mean size). Their spread doesn't show this error, and how it's shared among the steps is unknown.", "A random 162 steps were searched again on PET-MAD alone, about three times as hard and from another seed. In rev-vdW-DF2 its top was over 0.1 eV lower (about 14% of a typical barrier) in 24, and that much higher in 11. Only 10 of the lower ones were converged saddles that lead to the products, and those were at most 0.5 eV lower.", "As a test of the program alone, VASP made r²SCAN+rVV10 single points on the same structures for 1099 steps of smaller fragments without spin. Its barriers differed from our DFT code's by a mean 0.004 eV (0.6% of their mean size), and by at most 0.03."], "outcome": "The top is a saddle that was converged on DFT's forces, with a negative curvature along its mode. DFT relaxations from its two sides gave the structures before and after it. Those could stop at 0.05 eV/Å, so either may be a shelf and no true minimum.", "top_above_the_reactants_eV": {"rev-vdW-DF2": 1.47, "r²SCAN+rVV10": 1.56, "optB88-vdW": 1.47, "RPBE": 1.5, "range": "0.09 eV, 6% of their mean size (0.09 eV without RPBE)"}, "reaction_energy_eV": {"rev-vdW-DF2": 0.26, "r²SCAN+rVV10": 0.27, "optB88-vdW": 0.24, "RPBE": -0.04, "range": "0.31 eV, 153% of their mean size (0.03 eV without RPBE)", "signs": "differ, but only by RPBE's"}, "rates": {"about": "By transition-state theory, at kT/h over the highest in free energy of the top and the two sides, with no tunnelling, diffusion or count of equivalent paths. Where two fragments meet, a constant is per site, and is to be multiplied by both coverages. The adsorbate's atoms vibrate harmonically on a rigid slab, with imaginary modes and those under 50 cm⁻¹ raised to that, which understates the entropy of what is loosely bound.", "°C": [200, 300, 400], "forward": {"rev-vdW-DF2_zero_point_change_to_the_top_eV": -0.13, "rev-vdW-DF2_prefactor_over_the_top_at_300_°C_per_s": "2.5e+12", "log10_rate_constant_per_s": {"rev-vdW-DF2": [-1.9, 0.6, 2.4], "r²SCAN+rVV10": [-2.8, -0.2, 1.7], "optB88-vdW": [-1.9, 0.6, 2.4], "RPBE": [-2.2, 0.4, 2.2], "range": [0.9, 0.8, 0.7], "range_without_RPBE": [0.9, 0.8, 0.7]}}, "backward": {"rev-vdW-DF2_zero_point_change_to_the_top_eV": -0.11, "rev-vdW-DF2_prefactor_over_the_top_at_300_°C_per_s": "3.3e+11", "log10_rate_constant_per_s": {"rev-vdW-DF2": [-0.2, 1.8, 3.2], "r²SCAN+rVV10": [-1.0, 1.1, 2.6], "optB88-vdW": [-0.4, 1.6, 3.1], "RPBE": [-3.7, -1.1, 0.8], "range": [3.5, 2.9, 2.4], "range_without_RPBE": [0.8, 0.7, 0.6]}}}, "in_rev-vdW-DF2": {"apart": {"Ru(Me-amd)*": "Ru to 4 Ru; N to 1 Ru; C to 1 Ru; N to 2 Ru", "O*": "O to 3 Ru", "Ru(CH3NC(CH3)NCH2)*": "Ru to 4 Ru; C to 1 Ru; N to 2 Ru", "OH*": "O to 3 Ru"}, "along_the_path": {"before": {"eV_against_the_top_on_the_structures_mesh": -1.1, "parting_C2–H4_Å": 1.11, "forming_H4–O17_Å": 2.75, "bonded": "Ru to 4 Ru; C to 1 Ru; N to 2 Ru; O to 4 Ru"}, "top": {"eV_against_the_top_on_the_structures_mesh": 0.0, "parting_C2–H4_Å": 1.44, "forming_H4–O17_Å": 1.16, "bonded": "Ru to 4 Ru; C to 1 Ru; N to 2 Ru; O to 2 Ru"}, "after": {"eV_against_the_top_on_the_structures_mesh": -0.23, "parting_C2–H4_Å": 2.13, "forming_H4–O17_Å": 0.99, "bonded": "Ru to 4 Ru; C to 1 Ru; N to 2 Ru; O to 2 Ru"}}, "at_the_top": {"bonds_to_the_slab_Å": {"Ru1–Ru(s)": [2.47, 2.5, 2.52, 2.56], "C7–Ru(s)": [2.24], "N12–Ru(s)": [2.08, 2.12], "O17–Ru(s)": [1.98, 2.05]}, "own_bonds_Å": {"Ru1–N6": 2.06, "C2–N6": 1.37, "N6–C7": 1.42, "C7–C8": 1.52, "C7–N12": 1.44, "N12–C13": 1.47, "H4–O17": 1.16}, "bader_charge_e": -1.04, "bader_charges_e": {"Ru1": 0.18, "C2": 0.29, "N6": -1.04, "C7": 0.55, "C8": 0.01, "N12": -0.98, "C13": 0.3, "O17": -0.93}, "work_function_eV": {"clean": 5.2, "with_it": 4.0}, "d_band_centre_of_the_bonded_atoms_when_clean_eV": -1.38, "largest_move_of_a_slab_atom_Å": 0.22, "wavenumbers_cm-1": "1131i 93 118 133 161 167 169 196 201 241 262 274 298 304 347 356 403 455 534 567 594 602 652 740 897 997 1010 1023 1064 1081 1114 1167 1172 1214 1301 1317 1345 1379 1379 1412 1419 1429 1452 2853 2901 2926 2969 2982 2999 3030 3082", "structure_Å": "Ru1 0.00 0.00 1.51; C2 2.20 -1.01 3.30; H3 2.91 -0.80 4.10; H4 3.18 -1.50 2.36; H5 1.44 -1.76 3.51; N6 1.78 0.05 2.54; C7 2.77 0.99 2.13; C8 3.93 1.23 3.09; H9 4.61 0.36 3.14; H10 3.57 1.45 4.11; H11 4.52 2.08 2.73; N12 2.19 2.18 1.57; C13 1.57 3.08 2.56; H14 1.07 3.92 2.05; H15 2.34 3.50 3.23; H16 0.81 2.54 3.15; O17 3.93 -1.49 1.47; Ru(s) 1.23 1.48 -0.18; Ru(s) 1.16 -1.35 -0.27; Ru(s) -1.43 1.46 0.07; Ru(s) -1.43 -1.38 0.05; Ru(s) 3.48 0.06 0.21; Ru(s) 3.44 2.79 0.02; Ru(s) 3.44 -2.75 0.02"}}, "run_times": ["a search for a fragment's poses with the learned potential PET-MAD (72 atoms): 753 s on 16 vCPUs (AMD EPYC).", "a search for a step's saddles with the learned potential PET-MAD (73 atoms): 1,326 s on 16 vCPUs (AMD EPYC).", "rev-vdW-DF2 search for a saddle and its ends in our DFT code, with the learned potential PET-MAD choosing the steps, 2 runs (73 atoms): 498 to 567 s each on 16 vCPUs (AMD EPYC).", "rev-vdW-DF2 relaxation of a slab in our DFT code (56 atoms): 27 s on 16 vCPUs (AMD EPYC).", "rev-vdW-DF2 single point on a slab in our DFT code, with a search for lower electronic states, 3 runs (56 to 73 atoms): 19 to 405 s each on 16 vCPUs (AMD EPYC).", "r²SCAN+rVV10 single point on a slab in our DFT code, with a search for lower electronic states, 2 runs (56 to 73 atoms): 107 to 284 s each on 16 vCPUs (AMD EPYC).", "optB88-vdW single point on a slab in our DFT code, with a search for lower electronic states, 2 runs (56 to 73 atoms): 68 to 90 s each on 16 vCPUs (AMD EPYC, Intel Xeon).", "RPBE single point on a slab in our DFT code, with a search for lower electronic states, 2 runs (56 to 73 atoms): 29 to 39 s each on 16 vCPUs (AMD EPYC, Intel Xeon).", "searches for saddles and their ends with a learned potential, and not DFT (73 atoms): 19 s on one shared H100.", "rev-vdW-DF2 force constants of an adsorbate by finite differences in our DFT code, 3 runs (73 atoms): 389 to 1,062 s each on 16 vCPUs (AMD EPYC, Intel Xeon)."]}